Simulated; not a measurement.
{"formula": "Ti2Co4GaGe", "space_group": "R-3m", "property": "magnetocrystalline anisotropy and orbital moments", "method": {"name": "r²SCAN with spin–orbit coupling, in the projected form, by second variation, summed by tetrahedra", "program": "dft", "known_error": "On 20 ferromagnetic metals in our tests, given their measured structures and orders, it had the measured easy direction for 16 and the anisotropy constant within a factor of two for 10, but another order can reverse its sign. r²SCAN has no unique form for spins that can tilt. On 60 random magnets with small cells, in the DFT code but with smearing, older PAW data and coarser k-meshes, the spin–orbit part in its multicollinear form, which we trust less, differed from the projected form's by a median of 21%, and had the other sign for 6. In the projected form, second variation came within 10% of self-consistent runs for 56 of the 58 of those that had both."}, "notes": ["The anisotropy is for 0 K, and includes the dipolar energy. We haven't tested the orbital moments against measurements.", "An element's sites are numbered as they come in the structure.", "The remaining notes are on the crystal's structure and ground state.", "r²SCAN puts the magnetic metals Cr, Fe and Co too low in energy beside many of their compounds, so one that has been made can seem unstable, most of all where that element is among its competing phases.", "r²SCAN can give a metal moments that are too large, or that the real one lacks, and can choose the wrong order."], "caution": "Some of these results are doubtful; see the notes after them.", "values": {"anisotropy_constant_MJ_per_m3": 0.0013, "anisotropy_energy_meV_per_magnetic_atom": 0.0002, "easy_axis": "c", "direction_is_clear_of_the_k_point_error": false, "spin_magnetisation_T": 0.36, "orbital_moments_μB": {"spins along c": {"Ti": -0.007, "Co1": 0.025, "Co2": 0.025}, "spins along a": {"Ti": -0.007, "Co1": 0.025, "Co2": 0.025}}}, "structure": {"cell": {"a": 4.1, "c": 20.082}, "sites": [["Ti", "6c", 0, 0, 0.2507], ["Co", "6c", 0, 0, 0.1258], ["Co", "6c", 0, 0, 0.3759], ["Ga", "3a", 0, 0, 0], ["Ge", "3b", 0, 0, 0.5]], "relaxed_in": "r²SCAN", "starting_structure": "a guess, made by putting other elements into another crystal's structure, and relaxing or resizing it with learned potentials"}, "ground_state": {"method": "r²SCAN", "program": "dft", "energy_above_hull_meV_per_atom": 4, "magnetic_order": "ferromagnetic"}, "notes_on_the_results": {"notes": ["Spin–orbit coupling is added to the collinear state by second variation. In r²SCAN the spin moments within atomic spheres are Ti −0.27, Co1 1.03, Co2 1.03 μB.", "The easy axis comes out as c. Spins at right angles to it, along a, cost 0.0002 meV per magnetic atom more, so K = 0.0013 MJ/m³, to within about 0.0035 from the k-points and how they are summed. K is too near its error, so which direction is easier isn't settled.", "In meV per magnetic atom, the energy along a less that along c is made of −0.0007 from spin–orbit coupling in second variation with smearing, +0.0009 from removing the smearing and +0.0000 from the dipolar fields between the atoms (without a sample's shape). Half the change in each element's spin–orbit energy is Ti −0.0001, Co −0.0008, Ga +0.0008, Ge −0.0007. That splits what two elements cause together equally between them, and would add up to the first part if second order were exact. The shares leave out what removing the smearing adds, so they are at best a rough guide to which element causes the anisotropy.", "Orbital moments are means over a site's atoms, projected on orthogonalised (Löwdin) atomic orbitals, in second variation, and positive where parallel to the atom's spin.", "The anisotropy field 2|K|/M would be 0.0089 T and the hardness 0.11, but no field, magnetic hardness or energy product is given as a value, since K's sign isn't settled.", "The dipolar part is summed over the spin density of the run without spin–orbit coupling. It leaves out each atom's field on itself, taking an atom to be all the points that lie nearest to it.", "In its projected form, r²SCAN sees the spin density only along the direction that is being tested, so a tilt of the spins away from that direction has no exchange field.", "The finest k-mesh has 4,000 points. The directions' energies are summed on it by tetrahedra, which have no smearing but converge more slowly with the k-mesh. The density, the spin and orbital moments and the elements' shares have a Gaussian smearing of 0.1 eV. The PAW data and the cutoff, of 561 eV, are the defaults of the DFT code."]}, "run_times": {"this_property": ["r²SCAN single point (8 atoms, 500 k-points, spin-polarised): 15 s on 4 vCPUs (Intel Xeon).", "NumPy and SciPy, dipolar sum over the spin density: 3 s on 4 vCPUs (Intel Xeon).", "r²SCAN single point with force-theorem magnetic anisotropy, continued from the converged state (8 atoms, 500 k-points, 4,000-point k-mesh for the non-self-consistent bands, spin-polarised): 2.3 min on 4 vCPUs (Intel Xeon).", "Together these used 10 vCPU-minutes."]}}